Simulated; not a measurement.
{"formula": "La2Ir2In", "space_group": "Immm", "property": "electric field gradients and quadrupole couplings", "method": {"name": "r²SCAN", "program": "dft", "known_error": "These runs use's own PAW data, which differ from the ground state's."}, "notes": ["The gradients are for atoms at rest. Vzz is the tensor's principal value of largest size. A coupling is the size of eQVzz/h, for the isotope's tabulated quadrupole moment Q (Stone, IAEA, INDC(NDS)-0833, 2021).", "Spin–orbit coupling is left out, which can move the gradients at and beside Ir and In. In our tests it moved some heavy elements' by next to nothing, and Bi's in Bi₂Se₃ by over half."], "caution": "Some of these results are doubtful; see the notes after them.", "structure": {"cell": {"a": 4.462, "b": 6.036, "c": 8.811}, "sites": [["La", "4i", 0, 0, 0.2972], ["Ir", "4g", 0, 0.277, 0], ["In", "2b", 0, 0.5, 0.5]], "relaxed_in": "r²SCAN", "starting_structure": "a calculated one from the Alexandria database"}, "values": {"sites": {"La": {"Vzz_1e21_V_per_m2": -9.43, "asymmetry": 0.78, "isotope": "139La", "quadrupole_coupling_size_MHz": 47.0, "highest_NQR_line_MHz": 9.42}, "Ir": {"Vzz_1e21_V_per_m2": 26.8, "asymmetry": 0.8, "Vzz_axis": "along c", "isotope": "191Ir", "quadrupole_coupling_size_MHz": 528, "highest_NQR_line_MHz": 291}, "In": {"Vzz_1e21_V_per_m2": 17.2, "asymmetry": 0.43, "isotope": "115In", "quadrupole_coupling_size_MHz": 322, "highest_NQR_line_MHz": 52.8}}}, "ground_state": {"method": "r²SCAN", "program": "dft", "energy_above_hull_meV_per_atom": 42, "magnetic_order": "none"}, "notes_on_the_results": {"notes": ["By Löwdin's projections in the DFT code, Ir's d orbitals hold 8.11 electrons, and dxy + dx²−y² − (dxz + dyz)/2 − dz² is −0.10, with z along the axis of Vzz. These counts move charge from anions to cations, so they compare only between sites with like neighbours, and to about 0.03 electron. A positive imbalance makes Vzz more positive, but uneven p orbitals, which aren't counted, often outweigh it.", "The gradient at Ir is less sure than the known error says.", "At La and In, a coarser mesh of k-points may change the gradient by up to a quarter, or by 0.04 × 10²¹ V/m² where it is small.", "Where the asymmetry is near 1, Vzz's sign and axis say little.", "The remaining notes are on the crystal's structure and ground state.", "Another structure of this formula, one from Alexandria in space group C2/c, lies 41 meV per atom below the crystal."]}, "run_times": {"this_property": ["r²SCAN single point with electric field gradients (5 atoms, 3,456 k-points): 88 s on 4 vCPUs (Intel Xeon).", "r²SCAN single point with electric field gradients on a coarser k-mesh as a check (5 atoms, 1,600 k-points): 35 s on 4 vCPUs (Intel Xeon).", "r²SCAN single point (5 atoms, 768 k-points): 28 s on 4 vCPUs (Intel Xeon).", "Together these used 10 vCPU-minutes."]}}